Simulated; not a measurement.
{"formula": "CoPd2Te6", "space_group": "C2/m", "property": "Bader charges", "method": {"name": "r²SCAN+rVV10, with Bader's analysis of the density", "program": "our DFT code", "known_error": "In our tests on over 100 crystals, our DFT code's and VASP's mean charges of an element differed by 0.01 e in the median, and by about 0.3 e at most, in perchlorates, where our DFT code's match a calculation with all the electrons."}, "notes": ["Sites are numbered by element in the order of the structure's list, and are given only where an element's atoms differ by 0.05 e or more.", "A Bader charge is not an oxidation state: in a salt it's usually smaller, and in an alloy it also counts how the atoms share the space.", "Our own script averages the atoms' charges, and gives any maximum of the density on a bond between two like atoms of a non-metal or metalloid to those atoms.", "Electrons between the atoms, as in an electride, count as an atom's unless the density has a maximum there.", "The values leave out spin–orbit coupling."], "structure": {"cell": {"a": 12.552, "b": 3.952, "c": 8.682, "beta": 94.02}, "sites": [["Co", "2a", 0, 0, 0], ["Pd", "4i", 0.3353, 0, 0.67], ["Te", "4i", 0.1342, 0, 0.5321], ["Te", "4i", 0.189, 0, 0.1256], ["Te", "4i", 0.4684, 0, 0.1818]], "relaxed_in": "r²SCAN+rVV10", "starting_structure": "a calculated one from the Alexandria database"}, "values": {"mean_charges_e": {"Co": 0.14, "Pd": -0.18, "Te": 0.04}, "charges_of_unlike_sites_e": {"Te1": 0.08, "Te2": 0.04, "Te3": -0.02}, "mean_basin_volumes_Å3": {"Co": 12.4, "Pd": 18.1, "Te": 27.7}}, "ground_state": {"method": "r²SCAN+rVV10", "program": "our DFT code", "energy_above_hull_meV_per_atom": 11, "magnetic_order": "none"}, "notes_on_the_results": {"notes": ["The remaining notes are on the crystal's structure and ground state.", "The crystal lies 11 meV per atom above another structure of this formula, one built by analogy with a form of Pd₂AuTe₆, in space group P-31m."]}, "run_times": {"this_property": ["Our DFT code, r²SCAN+rVV10 single point with Bader charges (9 atoms, 432 k-points): 34 s on 16 vCPUs (Intel Xeon)."]}}